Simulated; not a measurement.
{"formula": "Au4Zn5Al", "space_group": "C2/m", "property": "Bader charges", "method": {"name": "r²SCAN, with Bader's analysis of the density", "program": "our DFT code", "known_error": "In our tests on over 100 crystals, our DFT code's and VASP's mean charges of an element differed by 0.01 e in the median, and by about 0.3 e at most, in perchlorates, where our DFT code's match a calculation with all the electrons."}, "notes": ["Sites are numbered by element in the order of the structure's list, and are given only where an element's atoms differ by 0.05 e or more.", "A Bader charge is not an oxidation state: in a salt it's usually smaller, and in an alloy it also counts how the atoms share the space.", "Our own script averages the atoms' charges, and gives any maximum of the density on a bond between two like atoms of a non-metal or metalloid to those atoms.", "Electrons between the atoms, as in an electride, count as an atom's unless the density has a maximum there.", "The values leave out spin–orbit coupling."], "structure": {"cell": {"a": 14.711, "b": 4.147, "c": 5.558, "beta": 113.78}, "sites": [["Au", "4i", 0.1935, 0, 0.7983], ["Au", "4i", 0.4085, 0, 0.6292], ["Zn", "2a", 0, 0, 0], ["Zn", "4i", 0.2052, 0, 0.3105], ["Zn", "4i", 0.3958, 0, 0.0937], ["Al", "2c", 0, 0, 0.5]], "relaxed_in": "r²SCAN", "starting_structure": "a calculated one from the Alexandria database"}, "values": {"mean_charges_e": {"Au": -0.98, "Zn": 0.44, "Al": 1.73}, "charges_of_unlike_sites_e": {"Au1": -0.86, "Au2": -1.11, "Zn1": 0.21, "Zn2": 0.51, "Zn3": 0.49}, "mean_basin_volumes_Å3": {"Au": 21.5, "Zn": 12.3, "Al": 7.6}}, "ground_state": {"method": "r²SCAN", "program": "our DFT code", "energy_above_hull_meV_per_atom": 72, "magnetic_order": "none"}, "run_times": {"this_property": ["Our DFT code, r²SCAN single point with Bader charges (10 atoms, 576 k-points): 19 s on 16 vCPUs (AMD EPYC)."]}}